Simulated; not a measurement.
{"formula": "BiMnO3", "space_group": "C2/c", "property": "relaxed structure and ground state", "method": {"name": "AM05", "program": "VASP 6.6.1", "in_general": "The crystal is relaxed with density functional theory in VASP, a plane-wave PAW code, using AM05, a GGA functional, with spin. DFT starts from a learned potential's guess (PET-MAD or PET-OMat) where that lies near the starting structure, and from the starting structure too where the guess goes far. A few collinear magnetic orders are tried wherever a moment survives, and the relaxation keeps the starting symmetry unless such an order lowers it. All this is at 0 K, for perfectly ordered crystals, without zero-point energy, spin–orbit coupling, a Hubbard U or long-range dispersion forces. VASP gives the energies, forces and stresses, and our own optimiser moves the atoms and the cell, with the stress corrected for the finite cutoff.", "caveats": ["The ground state's runs didn't search the filling of the open d or f shell, so a state of lower energy, perhaps with a gap, may have been missed."]}, "values": {"volume_Å3_per_atom": 11.99, "density_g_per_cm3": 8.64, "band_gap_eV": 0.0, "magnetic_order": "ferromagnetic", "net_spin_moment_μB_per_formula_unit": 4.0, "largest_atomic_spin_moment_μB": 3.32}, "structure": {"cell": {"a": 9.506, "b": 5.53, "c": 9.645, "beta": 108.91}, "sites": [["Bi", "8f", 0.1338, 0.2115, 0.629], ["Mn", "4c", 0.25, 0.25, 0], ["Mn", "4e", 0, 0.2367, 0.25], ["O", "8f", 0.0891, 0.1947, 0.0869], ["O", "8f", 0.1523, 0.4652, 0.3696], ["O", "8f", 0.1462, 0.0304, 0.8432]], "relaxed_in": "AM05", "starting_structure": "a calculated one from the Materials Project", "before_relaxation": {"space_group": "C2/c", "cell": {"a": 9.709, "b": 5.7, "c": 10, "beta": 110.85}, "sites": [["Bi", "8f", 0.137, 0.2177, 0.6236], ["Mn", "4c", 0.25, 0.25, 0], ["Mn", "4e", 0, 0.213, 0.25], ["O", "8f", 0.096, 0.1747, 0.079], ["O", "8f", 0.1464, 0.4334, 0.3716], ["O", "8f", 0.1494, 0.0433, 0.8344]]}}, "notes_on_the_results": {"notes": ["Relaxed BiMnO₃: space group C2/c, 20 atoms in the primitive cell, 11.99 Å³ per atom, 8.64 g/cm³", "Neighbours: Bi has 8 O at 2.25 to 2.94 Å [2 more O at 3.10 to 3.17 Å]. Mn1 has 6 O (2 at 1.94, 2 at 1.99 and 2 at 2.04 Å) [MnO₆ octahedron, angles 83 to 97°]. Mn2 has 6 O (2 at 1.99 and 4 at 2.03 Å) [MnO₆ octahedron, angles 82 to 101°]. O1 has 2 Mn at 1.99 and 2.03 Å (152° apart) and 2 Bi at 2.30 and 2.44 Å. O2 has 2 Mn at 1.99 and 2.04 Å (162° apart) and 3 Bi (1 at 2.25, 1 at 2.89 and 1 at 2.92 Å). O3 has 2 Mn at 1.94 and 2.03 Å (155° apart) and 3 Bi (1 at 2.26, 1 at 2.68 and 1 at 2.94 Å). The shortest Bi–Mn distance is 3.18 Å, Bi–Bi 3.75 Å and Mn–Mn 3.87 Å.", "Elemental O couldn't be calculated in AM05, so there is no formation energy.", "Magnetism: ferromagnetic, with a net moment of 4.00 μB per formula unit (μ₀M = 0.778 T). The pairs that O bridges at over 140° are Mn–O–Mn at 3.87 to 3.98 Å (152 to 162°). The moments within atomic spheres, whose radii are about 0.4 of each atom's shortest bond and so grow with it, are Mn1 3.16, Mn2 3.32, O1 0.05, O2 0.06, O3 0.05 μB.", "This is the lowest state found from 15 collinear starts. On the structure relaxed from parallel spins, rougher runs with fewer k-points give the states these energies in meV per Mn, by the share of pairs that are opposed: parallel, 0; none of Mn1–Mn2 at 3.87 Å, half at 3.90 Å, none at 3.98 Å and half of Mn2–Mn2 at 5.49 Å, +11.6; half of Mn1–Mn2 at 3.87 Å, half at 3.90 Å, half at 3.98 Å and 1/3 of Mn2–Mn2 at 5.49 Å, +48; all of Mn1–Mn2 at 3.87 Å, all at 3.90 Å, all at 3.98 Å and none of Mn2–Mn2 at 5.49 Å, +248. With each relaxed and with the full k-points, the best other state of short period (none of Mn1–Mn2 at 3.87 Å, all at 3.90 Å, none at 3.98 Å and all of Mn2–Mn2 at 5.49 Å) lies 28 meV per Mn higher. An order that turns over less often, as with two layers up and two down, or unevenly, as with one spin in four, lies closer to parallel spins, at +10.1 meV per Mn with the full k-points, but isn't counted as the best other state. The list leaves out further states, from +53 up.", "Band gap (AM05): none, as the valence and conduction bands overlap, by at least 0.39 eV. The density of states at the Fermi level, averaged over about 0.1 eV, is 0.13 per eV per atom. Its spin polarisation is 100%, in favour of the majority spin. It is a half-metal: the minority spin has a gap of 2.34 eV, with the Fermi level 2.13 eV above the gap's lower edge."]}, "run_times": {"this_calculation": ["VASP, AM05 single point, 21 runs (spin-polarised): from 64 s (20 atoms, 24 k-points, light settings) to 2.1 h (80 atoms, 48 k-points) on 32 vCPUs, summing to 5.1 h.", "The learned potential PET-OMat, finite-difference Hessian to precondition DFT's relaxation, 5 runs: from 11 s (20 atoms) to 22 s (80 atoms) on 4 vCPUs, summing to 71 s.", "VASP, AM05 relaxation, 4 runs (spin-polarised): from 35 min (20 atoms, 96 k-points, 7 steps) to 6.0 h (40 atoms, 48 k-points, 9 steps) on 32 vCPUs, summing to 9.0 h.", "VASP, AM05 relaxation, unfinished (80 atoms, 24 k-points, spin-polarised): 10 h on 32 vCPUs (AMD EPYC).", "VASP, AM05 single point with band energies (20 atoms, 192 k-points, bands at 360 k-points, spin-polarised): 46 min on 32 vCPUs (AMD EPYC).", "Together these used 794 vCPU-hours."]}}